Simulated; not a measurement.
{"formula": "ScAl8", "space_group": "I4/mmm", "property": "orbital make-up of the electronic states", "method": {"name": "r²SCAN, with Löwdin's projections of the states", "program": "our DFT code", "known_error": "In our tests on 61 crystals, our DFT code and VASP agreed within 0.05 eV on a centre and 1 point on a share nine times in ten, but another choice of orbitals often changes a share by 10 to 60% of itself, and typically moves a centre by 0.1 eV, or by 0.3 for an early metal's d and 0.7 for a metal's p."}, "notes": ["Our DFT code projects the states on free atoms' orbitals, made orthogonal by Löwdin's method, and our own script averages over energy, so counts and shares are approximate.", "A shell's centre is the mean energy of the middle 80% of its filled states, over all its element's atoms, and its marks are the means around their 10% and 90% points. Its count includes its share of the bonds, so a formally empty shell has one too.", "Energies are from the Fermi level, and states are counted down to −17 eV. A shell may have gaps between its marks, so its centre is a mean and needn't be a level. Weight in a distant band can pull a mark far out, and the centre too.", "Densities of states are of both spins, and are converged to about 5%, except beside narrow peaks and in dips. Those at the Fermi level are averaged over about 0.1 eV, so beside a steep edge they take in its tail.", "The rest of the states lies in shells that aren't named, such as most elements' outer s, or in no orbital, as between the atoms. Most metals' empty p shells aren't projected on, so their neighbours' counts and shares take in part of that weight.", "The d shell of Sc is wide enough to take in part of the neighbours' states, so its weight in the filled states and at the Fermi level can be too high."], "structure": {"cell": {"a": 8.638, "c": 4.037}, "sites": [["Sc", "2a", 0, 0, 0], ["Al", "8h", 0.3293, 0.3293, 0], ["Al", "8i", 0.3375, 0, 0]], "relaxed_in": "r²SCAN", "starting_structure": "a calculated one from the Alexandria database"}, "values": {"filled_shells": {"Sc 3d": {"electrons_per_atom": 2.1, "centre_eV": -2.1, "lower_mark_eV": -5.2, "upper_mark_eV": -0.3}, "Al 3p": {"electrons_per_atom": 2.1, "centre_eV": -4.22, "lower_mark_eV": -8.6, "upper_mark_eV": -0.9}}, "states_at_the_fermi_level_per_eV_per_atom": 0.43, "mean_states_per_eV_per_atom_in_ranges_from_the_fermi_level": {"−1.5 to 0 eV": 0.39, "−0.3 to 0 eV": 0.41, "0 to 0.3 eV": 0.48, "0 to 1.5 eV": 0.54}, "shares_at_the_fermi_level_percent": {"Al 3p": 51, "Sc 3d": 19, "the rest": 30}, "states_at_the_fermi_level_per_eV_per_atom_of_its_element": {"Sc 3d": 0.73, "Al 3p": 0.25}}, "ground_state": {"method": "r²SCAN", "program": "our DFT code", "energy_above_hull_meV_per_atom": 100, "magnetic_order": "none"}, "notes_on_the_results": {"notes": ["Within 1.5 eV of the Fermi level the density of states, per eV and atom and averaged over about 0.1 eV, is highest (0.65) at +1.10 eV. Within 1.5 eV of the Fermi level it is lowest (0.31) at −0.75 eV."]}, "run_times": {"this_property": ["Our DFT code, r²SCAN single point with density of states (9 atoms, 10×10×10 k-mesh, 18×18×18 k-mesh for the density of states): 14 s on 16 vCPUs (AMD EPYC)."]}}